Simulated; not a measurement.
{"formula": "HfTi3C4", "space_group": "Pm-3m", "property": "relaxed structure and formation energy", "method": {"name": "r²SCAN", "program": "dft", "known_error": "On alloys and other crystals with few anions or none in our tests, it missed measured formation enthalpies by 0.05 eV per atom and volumes by 1.5% on average. Its competing phases and elements may have used any of our builds. Put on one zero, their energies agreed within 0.13 meV per atom in nine of ten, but about one magnetic run in fifty ended in another state."}, "notes": ["A learned potential took the relaxation's first steps, and DFT finished it. No distortion of lower symmetry was looked for, except any that an order of spins or orbitals brings, so the crystal may be unstable against one.", "The values with spin–orbit coupling rest on a further run, with no atom moved. All the others leave it out.", "The hull is built from a list of measured and predicted phases of these elements, in the same method. Most of those were relaxed by a learned potential and then loosely by DFT, which in a few left the potential's cell as it was.", "In our tests the cohesive energies of 22 transition metals missed by 0.4 eV per atom on average, and a compound carries its elements' errors in proportion.", "The states at the Fermi level are averaged over about 0.1 eV.", "A label such as C1 counts that element's sites, in the structure's order.", "The formation energy is relative to hcp Hf, ω-Ti (lower in r²SCAN than its usual form) and graphite.", "Our list of phases has no other structure of this formula, so none was compared."], "structure": {"cell": {"a": 4.419}, "sites": [["Hf", "1a", 0, 0, 0], ["Ti", "3c", 0, 0.5, 0.5], ["C", "1b", 0.5, 0.5, 0.5], ["C", "3d", 0.5, 0, 0]], "relaxed_in": "r²SCAN", "before_relaxation": {"source": "a calculated one from the Alexandria database", "space_group": "Pm-3m", "cell": {"a": 4.429}, "sites": [["Hf", "1a", 0, 0, 0], ["Ti", "3c", 0, 0.5, 0.5], ["C", "1b", 0.5, 0.5, 0.5], ["C", "3d", 0.5, 0, 0]]}}, "values": {"formation_energy_eV_per_atom": -0.952, "energy_above_hull_meV_per_atom": 54, "cohesive_energy_eV_per_atom": 7.31, "band_gap_eV": 0.0, "states_at_fermi_level_per_eV_per_atom": 0.11, "unenhanced_sommerfeld_coefficient_mJ_per_K2_per_mol_of_atoms": 0.27, "density_g_per_cm3": 7.12, "volume_Å3_per_atom": 10.79, "magnetic_order": "none", "formation_energy_with_spin_orbit_eV_per_atom": -0.955, "band_gap_with_spin_orbit_eV": 0.0, "states_at_fermi_level_with_spin_orbit_per_eV_per_atom": 0.11, "dimensions_of_bonding": 3, "is_polar": false, "nearest_neighbours_Å": {"Hf–C": 2.21, "Ti–C": 2.21}, "neighbours": {"Hf": "6 C at 2.21 Å and 12 Ti at 3.12 Å [HfC₆ octahedron]", "Ti": "6 C at 2.21 Å, 4 Hf at 3.12 Å and 8 Ti at 3.12 Å [TiC₆ octahedron]", "C1": "6 Ti at 2.21 Å", "C2": "2 Hf at 2.21 Å and 4 Ti at 2.21 Å"}, "lowest_mixture_of_other_formulas": [{"formula": "TiC", "space_group": "Fm-3m", "share_of_atoms": 0.75, "formation_energy_eV_per_atom": -0.98, "structure_is_from": "the Materials Project"}, {"formula": "HfC", "space_group": "Fm-3m", "share_of_atoms": 0.25, "formation_energy_eV_per_atom": -1.086, "structure_is_from": "the Materials Project"}], "energy_above_that_mixture_meV_per_atom": 54}, "notes_on_the_results": {"notes": ["Through its 6 C, Hf shares edges with 12 Ti, and corners with 6 Hf (Hf–C–Hf 180°). Through its 6 C, Ti shares edges with 4 Hf and 8 Ti, and corners with 6 Ti (Ti–C–Ti 180°).", "No lower state came from starting with parallel spins.", "Its electrons could fill whole bands, but these overlap the next by at least 0.73 eV."]}, "run_times": {"relaxation_and_ground_state": ["The learned potential PET-MAD, first guess at the structure, which DFT may not use (8 atoms): 13 s on 4 vCPUs (AMD EPYC).", "r²SCAN single point, 5 runs (8 atoms): from 3 s (500 k-points, light settings) to 8 s (500 k-points, spin-polarised, light settings) on 4 vCPUs (AMD EPYC), summing to 23 s.", "r²SCAN relaxation (8 atoms, 500 k-points, 4 steps): 4 s on 4 vCPUs (AMD EPYC).", "r²SCAN single point with band energies (8 atoms, 500 k-points, bands at 118 k-points): 5 s on 4 vCPUs (AMD EPYC).", "r²SCAN single point with density of states (8 atoms, 256 k-points, 2,048-point k-mesh for the density of states): 4 s on 4 vCPUs (AMD EPYC).", "r²SCAN+SOC single point with density of states (8 atoms, 256 k-points, 2,048-point k-mesh for the density of states): 8 s on 16 vCPUs (AMD EPYC).", "Together these used 5.4 vCPU-minutes."]}}